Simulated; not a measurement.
{"formula": "LaAlO3", "space_group": "R-3c", "property": "a dopant's or impurity's charge states, levels and formation energy", "of": {"defect": "N on O's site"}, "series": ["Guests on O's site in LaAlO3 (R-3c)", "N on O's site in different crystals"], "results": {"r²SCAN": {"method": {"name": "r²SCAN supercell at one k-point, searched from several starting structures in PBEsol, with more supplied afterwards, corrected for its size, and set against HSE06's band edges, with the energies of the states that are stable or nearly so from a larger supercell of 200 atoms", "program": "VASP 6.6.1 for the supercells and the alignment of the band edges, and our DFT code for the host's permittivities, gap in HSE06 and competing phases, with our own scripts for the search, the relaxations and the size correction", "known_error": "As it's run here, 23 levels of single acceptors were 0.20 eV from measured ones on average, or 48% of their mean depth, and mostly too deep. It gave no value for 1 more, which may be the harder ones. The tests of the method as it's run here weren't blind: the calculation, and our rules for which values count, were refined after results on those cases had been seen, though nothing was fitted to them. With earlier builds and no larger supercell, a blind test missed our pass mark on 15 acceptors, whose depths were 0.20 eV from measured ones on average (75% of the mean depth), and mostly too large. Formation energies were checked only for 8 interstitial 3d metals in Si, and were 0.43 eV (16%) from measured ones on average, and mostly too low.", "formation_energies": "They are VASP's, all raised by 0.01 eV, which is our DFT code's difference from it on single points at a charge of −1, each with its own elements. That is because VASP's PAW files here are lighter. At a charge of +4 the shifted energy still lies about 0.19 eV above our DFT code's."}, "values": {"host_band_gap_in_HSE06_eV": 5.32, "stable_charges": [4, 3, 1, 0, -1], "further_charges_may_be_stable": true, "transition_levels": [{"charges": "+4/+3", "above_valence_band_eV": 0.43, "below_conduction_band_eV": 4.89}, {"charges": "+3/+1", "above_valence_band_eV": 1.08, "below_conduction_band_eV": 4.23}, {"charges": "+1/0", "above_valence_band_eV": 1.41, "below_conduction_band_eV": 3.91}, {"charges": "0/-1", "above_valence_band_eV": 2.05, "below_conduction_band_eV": 3.27}], "formation_energy_with_fermi_level_at_valence_band_top_eV": {"+4": -1.82, "+3": -1.39, "+2": -0.25, "+1": 0.79, "0": 2.19, "-1": 4.24}, "formation_energy_with_fermi_level_in_mid_gap_eV": 1.58, "growth_for_these_energies": {"favours_the_defect": "most", "chemical_potentials_from_elements_at_0_K_eV": {"N": -1.03, "O": -4.43}, "in_equilibrium_with": ["N₂ gas at 1000 K and 1 bar", "solid AlN from the Materials Project", "solid La₂O₃ from the Materials Project"]}, "unpaired_electrons": {"+4": 1, "+3": 0, "+1": 2, "0": 1, "-1": 0}, "capture_of_a_carrier": {"charge_before": 0, "captures": "electron", "zero_phonon_line_eV": 3.27, "relaxation_energy_eV": 0.98, "mean_phonon_energy_meV": 62, "huang_rhys_factor": 15.9, "classical_barrier_to_nonradiative_capture_eV": 1.33, "emission_peak_if_radiative_eV": 2.29, "emission_width_at_300_K_eV": 0.64}}, "bader_charges": {"method": "Bader's partition of r²SCAN's density in our DFT code, on VASP's structures and spins, in units of e. They are usually much smaller than formal charges.", "by_the_cell's_charge": {"+4": {"guest": -0.03, "atom_that_it_replaces": -1.58, "nearest_neighbours": [{"element": "O", "count": 2, "mean_charge": -0.87, "in_the_perfect_crystal": -1.58}]}, "+3": {"guest": -0.46, "atom_that_it_replaces": -1.58, "nearest_neighbours": [{"element": "O", "count": 2, "mean_charge": -0.99, "in_the_perfect_crystal": -1.58}]}, "+1": {"guest": -1.18, "atom_that_it_replaces": -1.58, "nearest_neighbours": [{"element": "La", "count": 4, "mean_charge": 2.15, "in_the_perfect_crystal": 2.15}, {"element": "Al", "count": 2, "mean_charge": 2.59, "in_the_perfect_crystal": 2.6}]}, "0": {"guest": -1.6, "atom_that_it_replaces": -1.58, "nearest_neighbours": [{"element": "La", "count": 4, "mean_charge": 2.13, "in_the_perfect_crystal": 2.15}, {"element": "Al", "count": 2, "mean_charge": 2.59, "in_the_perfect_crystal": 2.6}]}, "−1": {"guest": -2.07, "atom_that_it_replaces": -1.58, "nearest_neighbours": [{"element": "La", "count": 4, "mean_charge": 2.1, "in_the_perfect_crystal": 2.15}, {"element": "Al", "count": 2, "mean_charge": 2.59, "in_the_perfect_crystal": 2.6}]}}}, "second_code": {"method": "Our DFT code repeated the stable states in r²SCAN as single points on VASP's structures and spins, with its own PAW files and its own energies of the elements. It then searched each for a lower electronic state, with the spin free and the atoms held. The structures, the band edges, any change in a larger supercell and any hydrogen-like estimate are taken from the first calculation, so those aren't checked.", "levels_above_valence_band": {"(+4/+3)": {"VASP_eV": 0.43, "dft_eV": 0.51, "difference_as_percent_of_the_gap": 1.4}, "(+3/+1)": {"VASP_eV": 1.08, "dft_eV": 1.15, "difference_as_percent_of_the_gap": 1.1}, "(+1/0)": {"VASP_eV": 1.41, "dft_eV": 1.41, "difference_as_percent_of_the_gap": 0.1}, "(0/−1)": {"VASP_eV": 2.05, "dft_eV": 2.03, "difference_as_percent_of_the_gap": -0.3}}, "formation_energy_from_the_elements_in_mid_gap": {"VASP_eV": 4.97, "dft_eV": 4.98, "difference_as_percent": 0.2}, "search_by_charge": {"+4": "It found no state more than 0.05 eV lower.", "+3": "It found no state more than 0.05 eV lower.", "+1": "It found no state more than 0.05 eV lower.", "0": "It found no state more than 0.05 eV lower.", "−1": "It found no state more than 0.05 eV lower."}}, "g0w0": {"method": "Our DFT code ran G₀W₀ from r²SCAN, without spin–orbit coupling, on the host's own cell, with a k-mesh of 3×3×3, and on the defect's closed shells, with the supercell's 80 sites and one k-point. A closed shell's quasiparticle gives the level with the atoms held, and our own code corrects that for the cell's size, taking its charge as a point. VASP's energy of the relaxation that follows is added where an electron leaves, and subtracted where one arrives. A level that takes several electrons at once is the mean of its steps. These levels weren't converged in the cell's size or checked against measurements, and a d or f level can depend strongly on the functional from which G₀W₀ starts.", "host's_gap_eV": 5.89, "levels": {"(+4/+3)": {"r²SCAN's_level_as_percent_of_HSE06's_gap": 8, "no_value_in_G₀W₀": "Some of the charge went to a band."}, "(0/−1)": {"r²SCAN's_level_as_percent_of_HSE06's_gap": 39, "G₀W₀'s_level_above_its_valence_band_eV": 2.16, "as_percent_of_its_gap": 37, "steps": [{"from_charge": -1, "to_charge": 0, "G₀W₀'s_level_with_the_atoms_held_eV": 1.3, "r²SCAN's_relaxation_energy_eV": 0.9, "change_in_a_larger_supercell_eV": -0.05}]}}}}, "HSE06": {"method": {"name": "HSE06 supercell at one k-point, with the atoms relaxed from where r²SCAN left them after a search in PBEsol, and from the structures that were supplied afterwards, and corrected for its size, with r²SCAN's changes of energy in a larger supercell of 200 atoms", "program": "Our DFT code, after the semilocal runs in VASP 6.6.1, with our own scripts for the search, the relaxations and the size correction", "known_error": "As it's run here, 22 levels of single acceptors were 0.12 eV from measured ones on average, or 29% of their mean depth. It gave no value for 2 more, which may be the harder ones. The tests of the method as it's run here weren't blind: the calculation, and our rules for which values count, were refined after results on those cases had been seen, though nothing was fitted to them."}, "values": {"host_band_gap_eV": 5.48, "stable_charges": [4, 3, 0, -1], "further_charges_may_be_stable": true, "transition_levels": [{"charges": "+4/+3", "above_valence_band_eV": 0.56, "below_conduction_band_eV": 4.92}, {"charges": "+3/0", "above_valence_band_eV": 1.38, "below_conduction_band_eV": 4.1}, {"charges": "0/-1", "above_valence_band_eV": 1.95, "below_conduction_band_eV": 3.53}], "capture_of_a_carrier": {"charge_before": 0, "captures": "electron", "zero_phonon_line_eV": 3.53, "relaxation_energy_eV": 1.05, "mean_phonon_energy_meV": 63, "huang_rhys_factor": 16.7, "classical_barrier_to_nonradiative_capture_eV": 1.47, "emission_peak_if_radiative_eV": 2.48, "emission_width_at_300_K_eV": 0.66}}}, "DD-RSH-CAM": {"method": {"name": "DD-RSH-CAM supercell at one k-point, with the atoms relaxed from where r²SCAN left them after a search in PBEsol, and from the structures that were supplied afterwards, and corrected for its size, with r²SCAN's changes of energy in a larger supercell of 200 atoms", "program": "Our DFT code, after the semilocal runs in VASP 6.6.1, with our own scripts for the search, the relaxations and the size correction", "known_error": "As it's run here, 20 levels of single acceptors were 0.53 eV from measured ones on average, or 122% of their mean depth, and mostly too deep. We count that as a miss. It gave no value for 4 more, which may be the harder ones. The tests of the method as it's run here weren't blind: the calculation, and our rules for which values count, were refined after results on those cases had been seen, though nothing was fitted to them."}, "values": {"host_band_gap_eV": 6.42, "stable_charges": [4, 3, 0, -1], "further_charges_may_be_stable": true, "transition_levels": [{"charges": "+4/+3", "above_valence_band_eV": 1.37, "below_conduction_band_eV": 5.05}, {"charges": "+3/0", "above_valence_band_eV": 2.14, "below_conduction_band_eV": 4.28}, {"charges": "0/-1", "above_valence_band_eV": 2.77, "below_conduction_band_eV": 3.65}], "capture_of_a_carrier": {"charge_before": 0, "captures": "electron", "zero_phonon_line_eV": 3.65, "relaxation_energy_eV": 1.12, "mean_phonon_energy_meV": 64, "huang_rhys_factor": 17.7, "classical_barrier_to_nonradiative_capture_eV": 1.42, "emission_peak_if_radiative_eV": 2.53, "emission_width_at_300_K_eV": 0.69}}}}, "agreement": "The functionals r²SCAN, HSE06 and DD-RSH-CAM agree that this defect can turn positive (a donor level) or negative (an acceptor level), but not on its charges: in r²SCAN it is stable at a charge of +4, +3, +1, 0 and −1; in HSE06 and DD-RSH-CAM at +4, +3, 0 and −1. A level counts here however deep it is, and needn't dope the crystal. Further charges may be stable in each. Of the levels that can be compared, (+4/+3) differs most: r²SCAN, HSE06 and DD-RSH-CAM put it 8%, 10% and 21% of the way up their gaps, and differ by 13% of the gap. These results aren't independent: they share the structures that were supplied, the hybrids otherwise start from r²SCAN's structures and spins, or from each other's, and try no other charge, and r²SCAN takes HSE06's band edges.", "formation_energy_from_the_elements_in_mid_gap": {"about": "The guest comes from its element at 0 K, and any atom that it replaces returns to its own, so no compound limits their chemical potentials. The Fermi level is in the middle of HSE06's gap, and each method has its own lowest charge there. The elements have r²SCAN's structures and magnetic orders in each method, but for weak moments and moves worth under 0.05 eV, and any change that r²SCAN found in a larger supercell is added in each. Unless it's noted otherwise, the r²SCAN and rev-vdW-DF2 values are VASP's, shifted by our DFT code's difference from it on single points in r²SCAN. The HSE06 value comes from the same code and supercells as its levels, with no dispersion forces. The rev-vdW-DF2 value comes from single points in VASP on r²SCAN's structures and spins, at each charge within 0.5 eV of the lowest in r²SCAN. HSE06's and rev-vdW-DF2's formation energies haven't been checked against measurements.", "r²SCAN": {"program": "VASP, shifted towards our DFT code", "charge": -1, "energy_eV": 4.98}, "HSE06": {"program": "our DFT code", "charge": -1, "energy_eV": 4.87, "by_charge_with_fermi_level_at_valence_band_top_eV": {"+4": 0.96, "+3": 1.52, "0": 5.66, "−1": 7.6}}, "rev-vdW-DF2": {"program": "VASP, shifted towards our DFT code", "charge": -1, "energy_eV": 4.77}, "agreement": {"on_the_sign": "they agree", "spread_eV": 0.21, "spread_as_percent_of_the_mean_size": 4}}, "explaining_quantities": {"about": "These are for the first supercell, and the charges that came out stable, except those whose energy is only an estimate. Each functional relaxes from the last one's structure, and stops once it's predicted to gain under 8 meV more (16 in r²SCAN, after its first step), so distances may be a few hundredths of an Å off its own minimum, or still the last one's. One k-point can split bonds that should be equal, by as much as 6% for a soft centre in a narrow gap, and so a splitting of that size doesn't show a real distortion. A guest's move off its site may be false too. Orbitals are Kohn–Sham ones at the supercell's one k-point, which misses the band edges, and count from that functional's own valence-band top with no correction for the cell's charge, so they aren't transition levels. The nearest atoms needn't all be bonded.", "host_band_edges_on_r²SCAN's_structure_with_the_mean_potentials_aligned": {"r²SCAN": {"valence_band_top_eV": 0.0, "conduction_band_bottom_eV": 4.39}, "HSE06": {"valence_band_top_eV": -0.78, "conduction_band_bottom_eV": 4.54}}, "host_static_permittivity_in_r²SCAN_principal_values": [26.1, 26.1, 29.2], "r²SCAN": {"moments_and_shares": "within VASP's atomic spheres", "nearest_atoms_of_the_replaced_atom_Å": {"Al": [1.9, 1.9]}, "by_charge": {"+4": {"nearest_atoms_Å": {"O": [1.38, 1.38]}, "guest_off_its_site_Å": 0.81, "largest_move_of_a_host_atom_Å": 0.8, "the_cell's_moment_μB": 1, "moment_on_the_guest_μB": 0.4, "highest_filled_orbital": {"eV": -0.16, "percent_on_the_guest": 6}, "lowest_empty_orbital": {"eV": 1.15, "percent_on_the_guest": 42}}, "+3": {"nearest_atoms_Å": {"O": [1.46, 1.5]}, "guest_off_its_site_Å": 1.36, "largest_move_of_a_host_atom_Å": 0.54, "the_cell's_moment_μB": 0, "highest_filled_orbital": {"eV": -0.02, "percent_on_the_guest": 29}, "lowest_empty_orbital": {"eV": 4.23, "percent_on_the_guest": 14}}, "+1": {"nearest_atoms_Å": {"Al": [1.97, 1.98]}, "guest_off_its_site_Å": 0.06, "largest_move_of_a_host_atom_Å": 0.1, "the_cell's_moment_μB": 2, "moment_on_the_guest_μB": 0.96, "highest_filled_orbital": {"eV": -0.04, "percent_on_the_guest": 14}, "lowest_empty_orbital": {"eV": 1.11, "percent_on_the_guest": 51}}, "0": {"nearest_atoms_Å": {"Al": [1.94, 1.94]}, "guest_off_its_site_Å": 0.01, "largest_move_of_a_host_atom_Å": 0.06, "the_cell's_moment_μB": 1, "moment_on_the_guest_μB": 0.5, "highest_filled_orbital": {"eV": 0.55, "percent_on_the_guest": 45}, "lowest_empty_orbital": {"eV": 1.7, "percent_on_the_guest": 53}}, "-1": {"no_atom_moved_in_this_functional": true, "nearest_atoms_Å": {"Al": [1.89, 1.9]}, "guest_off_its_site_Å": 0.02, "largest_move_of_a_host_atom_Å": 0.08, "the_cell's_moment_μB": 0, "highest_filled_orbital": {"eV": 0.98, "percent_on_the_guest": 51}, "lowest_empty_orbital": {"eV": 4.79, "percent_on_the_guest": 0}}}}, "HSE06": {"moments_and_shares": "Hirshfeld's and Voronoi's, in our DFT code", "nearest_atoms_of_the_replaced_atom_Å": {"Al": [1.9, 1.91]}, "by_charge": {"+4": {"nearest_atoms_Å": {"O": [1.34, 1.35]}, "guest_off_its_site_Å": 0.83, "largest_move_of_a_host_atom_Å": 0.81, "the_cell's_moment_μB": 1, "moment_on_the_guest_μB": 0.47, "highest_filled_orbital": {"eV": -0.09, "percent_on_the_guest": 17}, "lowest_empty_orbital": {"eV": 2.69, "percent_on_the_guest": 45}}, "+3": {"nearest_atoms_Å": {"O": [1.44, 1.47]}, "guest_off_its_site_Å": 1.38, "largest_move_of_a_host_atom_Å": 0.56, "the_cell's_moment_μB": 0, "highest_filled_orbital": {"eV": 0.13, "percent_on_the_guest": 34}, "lowest_empty_orbital": {"eV": 5.58, "percent_on_the_guest": 8}}, "0": {"nearest_atoms_Å": {"Al": [1.94, 1.94]}, "guest_off_its_site_Å": 0.02, "largest_move_of_a_host_atom_Å": 0.06, "the_cell's_moment_μB": 1, "moment_on_the_guest_μB": 0.66, "highest_filled_orbital": {"eV": 0.63, "percent_on_the_guest": 53}, "lowest_empty_orbital": {"eV": 2.83, "percent_on_the_guest": 63}}, "-1": {"nearest_atoms_Å": {"Al": [1.89, 1.9]}, "guest_off_its_site_Å": 0.02, "largest_move_of_a_host_atom_Å": 0.08, "the_cell's_moment_μB": 0, "highest_filled_orbital": {"eV": 1.15, "percent_on_the_guest": 59}, "lowest_empty_orbital": {"eV": 5.95, "percent_on_the_guest": 2}}}}, "DD-RSH-CAM": {"moments_and_shares": "Hirshfeld's and Voronoi's, in our DFT code", "nearest_atoms_of_the_replaced_atom_Å": {"Al": [1.9, 1.91]}, "by_charge": {"+4": {"nearest_atoms_Å": {"O": [1.33, 1.33]}, "guest_off_its_site_Å": 0.77, "largest_move_of_a_host_atom_Å": 0.86, "the_cell's_moment_μB": 1, "moment_on_the_guest_μB": 0.51, "highest_filled_orbital": {"eV": -0.1, "percent_on_the_guest": 14}, "lowest_empty_orbital": {"eV": 4.14, "percent_on_the_guest": 46}}, "+3": {"nearest_atoms_Å": {"O": [1.43, 1.46]}, "guest_off_its_site_Å": 1.4, "largest_move_of_a_host_atom_Å": 0.59, "the_cell's_moment_μB": 0, "highest_filled_orbital": {"eV": 0.24, "percent_on_the_guest": 37}, "lowest_empty_orbital": {"eV": 6.63, "percent_on_the_guest": 6}}, "0": {"nearest_atoms_Å": {"Al": [1.95, 1.95]}, "guest_off_its_site_Å": 0.02, "largest_move_of_a_host_atom_Å": 0.07, "the_cell's_moment_μB": 1, "moment_on_the_guest_μB": 0.69, "highest_filled_orbital": {"eV": 0.8, "percent_on_the_guest": 57}, "lowest_empty_orbital": {"eV": 4.22, "percent_on_the_guest": 62}}, "-1": {"nearest_atoms_Å": {"Al": [1.9, 1.9]}, "guest_off_its_site_Å": 0.02, "largest_move_of_a_host_atom_Å": 0.08, "the_cell's_moment_μB": 0, "highest_filled_orbital": {"eV": 1.34, "percent_on_the_guest": 62}, "lowest_empty_orbital": {"eV": 6.96, "percent_on_the_guest": 2}}}}}, "structure": {"host": {"relaxed_in": "r²SCAN", "relaxed_by": "our DFT code", "cell": {"a": 5.369, "c": 13.111}, "sites": [["La", "6a", 0, 0, 0.25], ["Al", "6b", 0, 0, 0], ["O", "18e", 0.47, 0, 0.25]], "starting_structure": "a measured one from the Crystallography Open Database"}, "defect_in_r²SCAN": {"supercell_vectors_Å": [[-5.369, 3.1, 8.74], [-5.369, -3.1, -8.74], [0.0, -6.199, 8.74]], "the_16_nearest_atoms_from_the_guest_by_charge_Å": {"+4": [["O", 0.58, 1.23, 0.21], ["O", 0.55, -0.58, -1.12], ["Al", -0.58, -2.08, -0.73], ["Al", -0.59, 1.4, 1.71], ["La", -0.66, 1.47, -2.02], ["La", 2.51, -0.39, 0.53], ["O", 0.83, -2.57, 0.4], ["O", -1.87, -1.11, -1.68], ["O", 0.75, 0.44, 2.61], ["O", -1.8, 2.03, 0.43], ["La", -3.27, -0.27, 0.41], ["La", -0.48, -1.89, 2.67], ["O", -1.88, 0.63, 2.65], ["O", -1.79, -2.77, 0.36], ["O", 2.41, 1.38, -1.93], ["Al", 2.34, -0.18, -2.96]], "+3": [["O", -0.99, -0.63, -0.88], ["O", 1.31, -0.2, -0.7], ["Al", 0.6, -1.7, 0.33], ["La", 0.53, 2.11, -1.03], ["La", -2.29, 0.35, 1.3], ["O", -0.71, -2.3, 1.32], ["O", -2.05, 1.83, -0.88], ["O", 1.99, -1.81, 1.35], ["Al", -2.21, 0.37, -2.04], ["O", 0.76, -2.86, -0.93], ["O", -0.75, 2.73, 1.29], ["Al", 0.54, 2.01, 2.44], ["O", 1.86, 2.39, 1.2], ["O", -0.71, 0.95, -3.04], ["La", 0.52, -1.27, -3.15], ["La", 3.29, 0.34, 1.31]], "+1": [["Al", 0.12, 1.62, 1.11], ["Al", 0.1, -1.62, -1.12], ["O", 1.35, -0.62, -2.16], ["O", 1.36, 0.63, 2.17], ["O", 1.52, -2.18, 0.0], ["O", -1.31, 0.89, 2.14], ["La", -2.67, 0.0, 0.0], ["O", -1.32, -0.9, -2.15], ["O", 1.54, 2.2, 0.0], ["O", -1.14, 2.46, -0.01], ["O", -1.16, -2.48, -0.01], ["La", 0.1, -1.6, 2.24], ["La", 0.1, 1.6, -2.25], ["La", 2.85, 0.01, 0.0], ["O", -2.42, -1.55, 2.17], ["O", -2.42, 1.56, -2.19]], "0": [["Al", 0.16, 1.58, 1.1], ["Al", 0.14, -1.59, -1.11], ["La", -2.55, 0.01, -0.03], ["O", 1.4, -0.62, -2.16], ["La", 0.17, -1.54, 2.18], ["O", -1.26, 0.91, 2.17], ["O", 1.57, 2.17, -0.01], ["La", 0.13, 1.56, -2.19], ["O", 1.43, 0.67, 2.22], ["O", -1.12, -2.49, -0.02], ["O", 1.58, -2.23, -0.02], ["O", -1.29, -0.96, -2.22], ["O", -1.12, 2.52, 0.02], ["La", 2.84, -0.01, 0.01], ["O", -2.36, -1.54, 2.17], ["O", -2.36, 1.54, -2.17]], "-1": [["Al", 0.14, -1.54, -1.1], ["Al", 0.14, 1.55, 1.08], ["La", -2.47, 0.01, 0.0], ["La", 0.16, -1.5, 2.12], ["La", 0.16, 1.51, -2.13], ["O", 1.42, 0.69, 2.23], ["O", 1.43, -0.67, -2.23], ["O", 1.59, -2.24, -0.04], ["O", 1.59, 2.24, 0.02], ["O", -1.28, -0.95, -2.24], ["O", -1.28, 0.97, 2.23], ["La", 2.76, 0.01, -0.01], ["O", -1.13, -2.52, -0.04], ["O", -1.13, 2.52, 0.02], ["O", -2.36, -1.53, 2.16], ["O", -2.36, 1.55, -2.18]]}}}, "notes": {"on all the methods": ["Charges from +4 to −1 were calculated, in a supercell of 80 atoms whose images lie 10.7 Å apart. There, at one mean-value k-point, away from Γ, VASP relaxed 76 defect structures with PBEsol, and then, with r²SCAN, the best at each charge that the defect held. A relaxation stops, often at its first step in the second functional, once it is predicted to gain under 4 meV more in the first or 8 meV in the second (16 after its first step), and that gain is counted. One that runs out of steps may have up to 50 meV left. The size correction (after Kumagai and Oba) uses a static permittivity of 26 to 29 by axis. Of the structures in PBEsol, 36 began from random distortions, at charges of +3, +2, +1, 0 and −1, and eleven of these came to no usable end. Where PBEsol left other forms near the best there, the lowest few were relaxed in r²SCAN too. Last, eight in PBEsol began from the best structure of a nearby charge. That stage found no clearly lower state that is counted. Since the first supercell's size can decide between close structures, four more of them, at charges of +3 and +2, were relaxed in r²SCAN in a larger one too. So was one that came of relaxing a winner's structure at a nearby charge in the first supercell, at a charge of +2. For the charge +3 such a structure lies 0.10 eV (2% of HSE06's gap) below the earlier choice there, and 0.03 eV above it in the first supercell. It takes that one's place in both cells. Unless it was supplied later, a structure that was replaced didn't go on to the hybrids, in which it could be the lower. After all that, one more structure was supplied, since other runs of ours suggested a lower state or a further stable charge. At +4 there was one from a separate search of ours for the same defect, in r²SCAN and HSE06, whose moves of the atoms were copied from a wider supercell. That one was relaxed in r²SCAN in the first supercell and, if it was sound there, in the larger one, which decides. At +4 it gave the only state that the defect holds by itself in r²SCAN. This study's search in PBEsol hadn't reached +4. No such find was supplied at other charges, whose changes in the larger supercell stay as they were.", "Only the nearest neighbours are listed, so longer bonds may be left out.", "Every value leaves out spin–orbit coupling, which in r²SCAN hardly changes the host's gap.", "The host was relaxed with its symmetry kept. On a coarser k-mesh that both codes took, VASP's gap with the supercell's PAW files differs from our DFT code's in HSE06 by +0.005 eV (+0.1%), and in DD-RSH-CAM by +0.012 eV (+0.2%).", "DD-RSH-CAM's share of exact exchange comes from the electronic permittivity in r²SCAN, and wasn't made self-consistent. Fitted to the screening in the random-phase approximation on r²SCAN's bands, its inverse range is 1.53 Å⁻¹.", "The search can still miss a lower structure. In 91 settled defects of a random sample, twelve further random starting structures at each charge that they held lowered the least energy at some Fermi level by over 0.1 eV in 11, in r²SCAN's first supercell. The median of those falls was 0.4 eV (17% of the gap), and the largest 1.9 eV. Counting unstable charges too, 27 of 424 states fell by over 0.1 eV. This record's values include no such further random structures.", "To scale any error here, 0.1 eV is 1.9% of this crystal's gap in HSE06. The tests and other runs of ours that the methods' notes cite mostly used earlier builds of the programs."], "on r²SCAN": ["Aligned by the mean electrostatic potential, HSE06's valence-band top lies 0.78 eV below r²SCAN's, and its conduction-band bottom 0.14 eV above r²SCAN's, whose gap is 4.39 eV with the supercell's settings. Unless it is said below, a deep level stays put while those edges move, so its depth changes by that edge's shift.", "With r²SCAN, VASP also relaxed the states that are stable or nearly so in a larger supercell, of 200 atoms whose images lie 14.2 Å apart, and corrected them likewise. That changed their energies by −0.10 eV at +4, −0.27 eV at +3, 0.00 eV at +2, +0.02 eV at +1, −0.01 eV at 0 and −0.05 eV at −1. The results include those changes, while the structures and the relaxation that follows a capture are the first cell's. Any other charge takes the change of the nearest one that was repeated, or of that one's earlier structure where the larger cell chose another. Counting from the valence-band top, and with the structures that the larger cell chose, the first cell alone gave (+4/+3) at 0.60 eV; (+3/+2) at 0.86 eV; (+2/+1) at 1.02 eV; (+1/0) at 1.43 eV; (0/−1) at 2.09 eV. A still larger cell might move (+4/+3) and (+3/+1) by up to as much again, either way.", "The level (+3/+1) takes more than one electron at once, but there the charge +2 lies 0.05 eV higher, so near that a negative U isn't shown.", "At a charge of −1, it has 2 Al at 1.90 Å and 4 La at 2.47 to 2.76 Å, where O had 2 Al at 1.90 Å and 4 La at 2.52 to 2.85 Å. At a charge of 0, with one unpaired electron and 67% of the atoms' spin on one N, it has 2 Al at 1.94 Å and 4 La at 2.55 to 2.84 Å, where O had 2 Al at 1.90 Å and 4 La at 2.52 to 2.85 Å. At a charge of +1, with two unpaired electrons and 61% of the atoms' spin on one N, it has 2 Al at 1.98 Å and 4 La at 2.67 to 2.85 Å, where O had 2 Al at 1.90 Å and 4 La at 2.52 to 2.85 Å. At a charge of +3, it has 2 O at 1.46 to 1.50 Å, 1 Al at 1.83 Å and 2 La at 2.40 to 2.66 Å, where O had 2 Al at 1.90 Å and 3 La at 2.52 to 2.68 Å (of which 1 La is now 3.83 Å away and 1 Al is now 3.20 Å away), and lies 1.4 Å off the site. At a charge of +4, with one unpaired electron and 50% of the atoms' spin on one N, it has 2 O at 1.38 Å and 1 La at 2.58 Å, where O had 2 Al at 1.90 Å and 3 La at 2.52 to 2.68 Å (of which 2 La are now 3.31 Å away and 2 Al are now 2.28 Å away), and lies 0.8 Å off the site, and 2 O atoms have moved 0.8 Å towards the defect's site.", "At a charge of 0 the defect can capture an electron from the conduction-band bottom, which frees 3.27 eV. The atoms then move, by 2.3 amu^½ Å in mass-weighted distance, and give 0.98 eV to phonons, so the emission peaks at 2.29 eV. Of that relaxation, 0.40 eV is the correction for the cell's size, mostly for the ions' polarisation beyond it. The motion and its forces are only those within the cell. By the forces that set off that motion, the phonons' mean energy is 62 meV, and so the Huang–Rhys factor is 16. That makes the band 0.58 eV wide at half its height in the cold, and 0.64 eV at 300 K. The two states' parabolas cross 1.3 eV up, which is the classical barrier to capture without light. Any error in HSE06's gap passes into these energies. Stiff modes rule the phonons' mean energy, so the Huang–Rhys factor is a lower bound. In our tests of an earlier version of this method in GaN, emission peaks were 0.15 to 0.9 eV too low, or 4 to 26% of its gap.", "At a charge of +3 and +1 at least one starting structure didn't settle, or moved atoms too far out for this cell, and is left out. Much of the conduction-band bottom lies on La, whose 4f levels r²SCAN misplaces, so the defect's levels are less sure than usual. The study stops at a charge of +4, though the defect may have more electrons to lose. So a level may be missing, and the formation energy too high where the Fermi level is low.", "N₂ and O₂ are taken as no richer than at 1000 K and 1 bar, and all else is at 0 K. With the Fermi level less than 0.46 eV above the valence-band top, or less than 1.08 eV below the conduction-band bottom, its energy is below zero, so it would form until it had pushed the Fermi level back.", "The level (+4/+3) lies inside r²SCAN's own valence band, and would leave the gap if it moved with that edge to HSE06's. By this method, the last hole at a charge of +4 is bound hardly more deeply, if at all, than one that traps itself in the perfect crystal, which gains 0.36 eV with its self-interaction avoided. So it may belong or pass to the host, and that charge may not be stable. HSE06 often makes so wide a gap too narrow, by a few tenths of an eV or, in the widest, by over 2 eV, so levels may lie further from one edge or both than is given, and one just inside the true gap may be missed. The edges' error also passes into the formation energies of charged states, and of those with a shallow or localised carrier.", "The chemical potentials rest on energies at 0 K in r²SCAN, by our DFT code, of the elements, the host and any competing phases, each relaxed within its symmetry and searched for lower magnetic states in small cells. Those phases were picked from lists of known and predicted crystals by earlier calculations and learned potentials' estimates, so one may have been missed. Unmeasured cells that seem to be only the host with a little of the guest weren't counted."], "on HSE06": ["Our DFT code then relaxed the perfect cell and seven of the defect's structures in HSE06, on the same lattice. The perfect cell's atoms moved by up to 0.03 Å, which gained 0.03 eV, and the defect's structures were given the same moves beforehand. The valence-band top and the gap of 5.48 eV are HSE06's by our DFT code for the crystal's own cell, whose atoms were relaxed likewise, but on a k-mesh and with its symmetry kept. That widened the gap by 0.16 eV.", "At each structure's end our DFT code searched for a lower electronic state, with the net spin free. The atoms were held in that search, so it can miss a state that is lower only once they have moved. For the states that count it found none more than 0.03 eV lower.", "Last, this hybrid relaxed the defect straight from each supplied structure. At +4 that gave the state that counts, whose gain on relaxing is from there.", "With r²SCAN, VASP also relaxed the states that are stable or nearly so in a larger supercell, of 200 atoms whose images lie 14.2 Å apart, and corrected them likewise. That changed their energies by −0.10 eV at +4, −0.27 eV at +3, 0.00 eV at +2, +0.02 eV at +1, −0.01 eV at 0 and −0.05 eV at −1. HSE06 wasn't run in that cell, and its energies at those charges are given the same changes. A still larger cell might move a level by up to as much again, either way. Any other charge takes the change of the nearest one that was repeated, or of that one's earlier structure where the larger cell chose another.", "As the Fermi level rises through the gap, the defect's charge goes from +4 to +3, then 0, then −1. (+4/+3) lies 0.56 eV above the valence-band top and 4.92 eV below the conduction-band bottom. (+3/0) lies 1.38 eV above the valence-band top and 4.10 eV below the conduction-band bottom. It takes more than one electron at once (negative U), and there the charge +2 lies 0.03 eV higher and +1 lies 0.13 eV higher. (0/−1) lies 1.95 eV above the valence-band top and 3.53 eV below the conduction-band bottom.", "Counting from the valence-band top, the study from r²SCAN's energies, in HSE06's gap of 5.32 eV on r²SCAN's structure, has (+4/+3) at 0.43 eV; (+3/+1) at 1.09 eV; (+1/0) at 1.41 eV; (0/−1) at 2.05 eV.", "At a charge of −1, it has 2 Al at 1.90 Å and 4 La at 2.44 to 2.78 Å, where O had 2 Al at 1.91 Å and 4 La at 2.50 to 2.87 Å. At a charge of 0, with one unpaired electron and 66% of the atoms' spin on one N, it has 2 Al at 1.94 Å and 4 La at 2.54 to 2.86 Å, where O had 2 Al at 1.91 Å and 4 La at 2.50 to 2.87 Å. At a charge of +3, it has 2 O at 1.44 to 1.47 Å, 1 Al at 1.83 Å and 2 La at 2.42 to 2.65 Å, where O had 2 Al at 1.91 Å and 3 La at 2.50 to 2.69 Å (of which 1 La is now 3.84 Å away and 1 Al is now 3.23 Å away), and lies 1.4 Å off the site. At a charge of +4, with one unpaired electron and 47% of the atoms' spin on one N, it has 2 O at 1.34 Å and 1 La at 2.59 Å, where O had 2 Al at 1.91 Å and 3 La at 2.50 to 2.69 Å (of which 2 La are now 3.31 Å away and 2 Al are now 2.29 Å away), and lies 0.8 Å off the site, and 2 O atoms have moved 0.8 Å towards the defect's site.", "The defect's own relaxation in HSE06 gained 0.45 eV at +4, 0.05 eV at +3, 0.05 eV at +2, 0.02 eV at +1, 0.01 eV at 0 and 0.00 eV at −1.", "At a charge of 0 the defect can capture an electron from the conduction-band bottom, which frees 3.53 eV. The atoms then move, by 2.3 amu^½ Å in mass-weighted distance, and give 1.05 eV to phonons, so the emission peaks at 2.48 eV. Of that relaxation, 0.40 eV is the correction for the cell's size, mostly for the ions' polarisation beyond it. The motion and its forces are only those within the cell. By the forces that set off that motion, the phonons' mean energy is 63 meV, and so the Huang–Rhys factor is 17. That makes the band 0.60 eV wide at half its height in the cold, and 0.66 eV at 300 K. The two states' parabolas cross 1.5 eV up, which is the classical barrier to capture without light. Any error in HSE06's gap passes into these energies. Stiff modes rule the phonons' mean energy, so the Huang–Rhys factor is a lower bound. This hybrid's light, as it's calculated here, wasn't checked against measurement.", "At a charge of +3 and +1 at least one starting structure didn't settle, or moved atoms too far out for this cell, and is left out. Much of the conduction-band bottom lies on La, whose 4f levels r²SCAN misplaces, so the defect's levels are less sure than usual. The study stops at a charge of +4, though the defect may have more electrons to lose. So a level may be missing where the Fermi level is low.", "In the study in r²SCAN, the last hole at a charge of +4 is bound hardly more deeply, if at all, than one that traps itself in the perfect crystal, which gains 0.36 eV with its self-interaction avoided. So it may belong or pass to the host, and that charge may not be stable. HSE06 often makes so wide a gap too narrow, by a few tenths of an eV or, in the widest, by over 2 eV, so levels may lie further from one edge or both than is given, and one just inside the true gap may be missed."], "on DD-RSH-CAM": ["Our DFT code then relaxed the perfect cell and seven of the defect's structures in DD-RSH-CAM, on the same lattice. The perfect cell's atoms moved by up to 0.02 Å, which gained 0.02 eV, and the defect's structures were given the same moves beforehand. The valence-band top and the gap of 6.42 eV are DD-RSH-CAM's by our DFT code for the crystal's own cell, whose atoms were relaxed likewise, but on a k-mesh and with its symmetry kept. That widened the gap by 0.10 eV. DD-RSH-CAM's share of exact exchange falls from 100% at short range to 23% at long range, which is the inverse of the crystal's electronic permittivity, and is half way between at 0.3 Å.", "At each structure's end our DFT code searched for a lower electronic state, with the net spin free. The atoms were held in that search, so it can miss a state that is lower only once they have moved. For the states that count it found none more than 0.03 eV lower.", "Last, this hybrid relaxed the defect straight from each supplied structure. At +4 that gave the state that counts, whose gain on relaxing is from there.", "With r²SCAN, VASP also relaxed the states that are stable or nearly so in a larger supercell, of 200 atoms whose images lie 14.2 Å apart, and corrected them likewise. That changed their energies by −0.10 eV at +4, −0.27 eV at +3, 0.00 eV at +2, +0.02 eV at +1, −0.01 eV at 0 and −0.05 eV at −1. DD-RSH-CAM wasn't run in that cell, and its energies at those charges are given the same changes. A still larger cell might move a level by up to as much again, either way. Any other charge takes the change of the nearest one that was repeated, or of that one's earlier structure where the larger cell chose another.", "As the Fermi level rises through the gap, the defect's charge goes from +4 to +3, then 0, then −1. (+4/+3) lies 1.37 eV above the valence-band top and 5.05 eV below the conduction-band bottom. (+3/0) lies 2.14 eV above the valence-band top and 4.28 eV below the conduction-band bottom. It takes more than one electron at once, but there the charge +2 lies 0.03 eV higher and +1 lies 0.09 eV higher, so near that a negative U isn't shown. (0/−1) lies 2.77 eV above the valence-band top and 3.65 eV below the conduction-band bottom.", "Counting from the valence-band top, the study from r²SCAN's energies, in HSE06's gap of 5.3 eV, has (+4/+3) at 0.43 eV; (+3/+1) at 1.09 eV; (+1/0) at 1.41 eV; (0/−1) at 2.05 eV. That puts (+4/+3) 4.89 eV, (+3/+1) 4.23 eV, (+1/0) 3.91 eV and (0/−1) 3.27 eV below HSE06's conduction-band bottom.", "At a charge of −1, it has 2 Al at 1.90 Å and 4 La at 2.45 to 2.77 Å, where O had 2 Al at 1.90 Å and 4 La at 2.51 to 2.86 Å. At a charge of 0, with one unpaired electron and 69% of the atoms' spin on one N, it has 2 Al at 1.95 Å and 4 La at 2.56 to 2.85 Å, where O had 2 Al at 1.90 Å and 4 La at 2.51 to 2.86 Å. At a charge of +3, it has 2 O at 1.43 to 1.46 Å, 1 Al at 1.83 Å and 2 La at 2.43 to 2.64 Å, where O had 2 Al at 1.90 Å and 3 La at 2.51 to 2.69 Å (of which 1 La is now 3.86 Å away and 1 Al is now 3.28 Å away), and lies 1.4 Å off the site. At a charge of +4, with one unpaired electron and 51% of the atoms' spin on one N, it has 2 O at 1.33 Å and 1 La at 2.60 Å, where O had 2 Al at 1.90 Å and 3 La at 2.51 to 2.69 Å (of which 2 La are now 3.28 Å away and 2 Al are now 2.29 Å away), and lies 0.8 Å off the site, and 2 O atoms have moved 0.8 to 0.9 Å towards the defect's site.", "The defect's own relaxation in DD-RSH-CAM gained 0.46 eV at +4, 0.08 eV at +3, 0.07 eV at +2, 0.04 eV at +1, 0.01 eV at 0 and 0.01 eV at −1.", "At a charge of 0 the defect can capture an electron from the conduction-band bottom, which frees 3.65 eV. The atoms then move, by 2.4 amu^½ Å in mass-weighted distance, and give 1.12 eV to phonons, so the emission peaks at 2.53 eV. Of that relaxation, 0.42 eV is the correction for the cell's size, mostly for the ions' polarisation beyond it. The motion and its forces are only those within the cell. By the forces that set off that motion, the phonons' mean energy is 64 meV, and so the Huang–Rhys factor is 18. That makes the band 0.63 eV wide at half its height in the cold, and 0.69 eV at 300 K. The two states' parabolas cross 1.4 eV up, which is the classical barrier to capture without light. Any error in DD-RSH-CAM's gap passes into these energies. Stiff modes rule the phonons' mean energy, so the Huang–Rhys factor is a lower bound. This hybrid's light, as it's calculated here, wasn't checked against measurement.", "At a charge of +3 and +1 at least one starting structure didn't settle, or moved atoms too far out for this cell, and is left out. Much of the conduction-band bottom lies on La, whose 4f levels r²SCAN misplaces, so the defect's levels are less sure than usual. The study stops at a charge of +4, though the defect may have more electrons to lose. So a level may be missing where the Fermi level is low.", "In the study in r²SCAN, the last hole at a charge of +4 is bound hardly more deeply, if at all, than one that traps itself in the perfect crystal, which gains 0.36 eV with its self-interaction avoided. So it may belong or pass to the host, and that charge may not be stable. In our tests on oxides of Zn, Cd or main-group metals, DD-RSH-CAM's gap was usually wider than the measured one, in nine of them by 0.7 eV on average. So this gap may be too wide, and levels may lie nearer one edge or both than is given."]}, "run_times": ["HSE06 single point, with a search for lower states, in our DFT code, 2 runs (80 atoms): 320 to 374 s each on 8 vCPUs (AMD EPYC, Intel Xeon).", "HSE06 relaxation, with a search for lower states, in our DFT code, 8 runs (80 atoms): 750 to 4,866 s each on 8 vCPUs (AMD EPYC, Intel Xeon).", "HSE06 band edges of the host in our DFT code (10 atoms): 9 s on 16 vCPUs (AMD EPYC).", "HSE06 relaxation of the host's own cell in our DFT code (10 atoms): 35 s on 8 vCPUs (Intel Xeon).", "HSE06 band edges of the host in our DFT code (10 atoms): 36 s on 8 vCPUs (Intel Xeon).", "DD-RSH-CAM single point, with a search for lower states, in our DFT code, 2 runs (80 atoms): 225 to 843 s each on 8 vCPUs (Intel Xeon).", "DD-RSH-CAM relaxation, with a search for lower states, in our DFT code, 8 runs (80 atoms): 820 to 2,648 s each on 8 vCPUs (AMD EPYC, Intel Xeon).", "DD-RSH-CAM band edges of the host in our DFT code (10 atoms): 19 s on 16 vCPUs (AMD EPYC).", "DD-RSH-CAM relaxation of the host's own cell in our DFT code (10 atoms): 54 s on 8 vCPUs (Intel Xeon).", "DD-RSH-CAM band edges of the host in our DFT code (10 atoms): 38 s on 8 vCPUs (AMD EPYC).", "HSE06 single point of a reference in our DFT code, 2 runs (2 atoms): 6 to 10 s each on 8 vCPUs (AMD EPYC).", "r²SCAN single point, with a search for lower states, in our DFT code, 6 runs (80 atoms): 48 to 91 s each on 8 vCPUs (AMD EPYC, Intel Xeon).", "r²SCAN single point of a reference in our DFT code, 2 runs (2 atoms): 3 to 9 s each on 8 vCPUs (AMD EPYC).", "G₀W₀ of the host in our DFT code (10 atoms): 23 s on 16 vCPUs (Intel Xeon).", "G₀W₀ of a doped supercell in our DFT code, 2 runs (80 atoms): 50 to 81 s each on 16 vCPUs (AMD EPYC, Intel Xeon)."]}